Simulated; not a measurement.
{"series": "Responses to fields and strains: GaN with 4 X on cation sites, in a cell of 48 formula units, as a film at -2% strain", "what_changes": "the element X", "about": "These values are gathered from the members' own records, and the series may have further members that aren't given here. A pair of members is compared in the methods that have both. The methods disagree on it if two put it in opposite orders, each by more than any stated margin, and it's otherwise too close to tell if one is within that margin. Signs are counted likewise. A percentage is null where the mean size is within the margin. Agreement between methods doesn't show that they're right.", "quantities": [{"quantity": "the wurtzite phase's static permittivity along c", "methods_and_checks": ["DFT, for one domain at 0 K, from structures that the learned potential PET-MAD proposed. Each functional has its own relaxations. Against measurements, the static permittivity of stress-free cells in r²SCAN+rVV10 had errors of +0 to +1% (2 values) in GaN."], "members": [{"member": "Sc", "r²SCAN+rVV10": 10.7, "r²SCAN": 10.8, "PBEsol": 11.32, "LDA": 10.87}, {"member": "B", "r²SCAN+rVV10": 10.87, "r²SCAN": 11.04, "PBEsol": 11.3, "LDA": 10.78}, {"member": "Y", "r²SCAN+rVV10": 11.12, "r²SCAN": 11.23, "PBEsol": 11.75, "LDA": 11.29}, {"member": "Gd", "r²SCAN+rVV10": 11.21, "r²SCAN": 11.31, "PBEsol": 11.83, "LDA": 11.38}, {"member": "La", "r²SCAN+rVV10": 12.19, "r²SCAN": 12.3, "PBEsol": 12.94, "LDA": 12.46}, {"member": "Lu", "r²SCAN+rVV10": 10.7, "r²SCAN": 10.8, "PBEsol": 11.32, "LDA": 10.86}, {"member": "In", "r²SCAN+rVV10": 10.61, "r²SCAN": 10.72, "PBEsol": 11.28, "LDA": 10.78}], "agreement": {"margin": 0.05, "all methods": {"on_each_member's_sign": {"agree": 7, "disagree": 0}, "on_each_pair's_order": {"agree": 15, "disagree": 2, "too_close_to_tell": 4}}, "r²SCAN against r²SCAN+rVV10": {"on_each_member's_sign": {"agree": 7, "disagree": 0}, "on_each_pair's_order": {"agree": 20, "disagree": 0, "too_close_to_tell": 1}, "mean_difference": 0.114, "mean_absolute_difference_as_percent_of_the_mean_size": 1.0, "mean_absolute_difference_in_changes_between_members_as_percent_of_their_mean_size": 3.9}, "PBEsol against r²SCAN+rVV10": {"on_each_member's_sign": {"agree": 7, "disagree": 0}, "on_each_pair's_order": {"agree": 15, "disagree": 0, "too_close_to_tell": 6}, "mean_difference": 0.62, "mean_absolute_difference_as_percent_of_the_mean_size": 5.6, "mean_absolute_difference_in_changes_between_members_as_percent_of_their_mean_size": 17.3}, "LDA against r²SCAN+rVV10": {"on_each_member's_sign": {"agree": 7, "disagree": 0}, "on_each_pair's_order": {"agree": 17, "disagree": 2, "too_close_to_tell": 2}, "mean_difference": 0.146, "mean_absolute_difference_as_percent_of_the_mean_size": 1.6, "mean_absolute_difference_in_changes_between_members_as_percent_of_their_mean_size": 17.8}}}, {"quantity": "the wurtzite phase's e33, in C/m²", "methods_and_checks": ["DFT, for one domain at 0 K, from structures that the learned potential PET-MAD proposed. Each functional has its own relaxations. This quantity wasn't checked against measurements in GaN."], "members": [{"member": "Sc", "r²SCAN+rVV10": 0.66, "r²SCAN": 0.6, "PBEsol": 0.62, "LDA": 0.68}, {"member": "B", "r²SCAN+rVV10": 0.25, "r²SCAN": 0.14, "PBEsol": 0.33, "LDA": 0.42}, {"member": "Y", "r²SCAN+rVV10": 0.78, "r²SCAN": 0.72, "PBEsol": 0.74, "LDA": 0.81}, {"member": "Gd", "r²SCAN+rVV10": 0.7, "r²SCAN": 0.64, "PBEsol": 0.66, "LDA": 0.73}, {"member": "La", "r²SCAN+rVV10": 0.66, "r²SCAN": 0.6, "PBEsol": 0.66, "LDA": 0.73}, {"member": "Lu", "r²SCAN+rVV10": 0.67, "r²SCAN": 0.61, "PBEsol": 0.62, "LDA": 0.68}, {"member": "In", "r²SCAN+rVV10": 0.63, "r²SCAN": 0.56, "PBEsol": 0.58, "LDA": 0.65}], "agreement": {"margin": 0.015, "all methods": {"on_each_member's_sign": {"agree": 7, "disagree": 0}, "on_each_pair's_order": {"agree": 17, "disagree": 0, "too_close_to_tell": 4}}, "r²SCAN against r²SCAN+rVV10": {"on_each_member's_sign": {"agree": 7, "disagree": 0}, "on_each_pair's_order": {"agree": 18, "disagree": 0, "too_close_to_tell": 3}, "mean_difference": -0.0686, "mean_absolute_difference_as_percent_of_the_mean_size": 11.0, "mean_absolute_difference_in_changes_between_members_as_percent_of_their_mean_size": 9.8}, "PBEsol against r²SCAN+rVV10": {"on_each_member's_sign": {"agree": 7, "disagree": 0}, "on_each_pair's_order": {"agree": 17, "disagree": 0, "too_close_to_tell": 4}, "mean_difference": -0.02, "mean_absolute_difference_as_percent_of_the_mean_size": 6.9, "mean_absolute_difference_in_changes_between_members_as_percent_of_their_mean_size": 28.2}, "LDA against r²SCAN+rVV10": {"on_each_member's_sign": {"agree": 7, "disagree": 0}, "on_each_pair's_order": {"agree": 17, "disagree": 0, "too_close_to_tell": 4}, "mean_difference": 0.05, "mean_absolute_difference_as_percent_of_the_mean_size": 8.0, "mean_absolute_difference_in_changes_between_members_as_percent_of_their_mean_size": 33.9}}}, {"quantity": "the wurtzite phase's d33 with its plane clamped, in pm/V", "methods_and_checks": ["DFT, for one domain at 0 K, from structures that the learned potential PET-MAD proposed. Each functional has its own relaxations. This quantity wasn't checked against measurements in GaN."], "members": [{"member": "Sc", "r²SCAN+rVV10": 1.66, "r²SCAN": 1.52, "PBEsol": 1.63, "LDA": 1.69}, {"member": "B", "r²SCAN+rVV10": 0.55, "r²SCAN": 0.31, "PBEsol": 0.75, "LDA": 0.89}, {"member": "Y", "r²SCAN+rVV10": 2.11, "r²SCAN": 1.97, "PBEsol": 2.1, "LDA": 2.17}, {"member": "Gd", "r²SCAN+rVV10": 1.89, "r²SCAN": 1.74, "PBEsol": 1.89, "LDA": 1.96}, {"member": "La", "r²SCAN+rVV10": 1.81, "r²SCAN": 1.66, "PBEsol": 1.92, "LDA": 1.99}, {"member": "Lu", "r²SCAN+rVV10": 1.75, "r²SCAN": 1.6, "PBEsol": 1.69, "LDA": 1.74}, {"member": "In", "r²SCAN+rVV10": 1.47, "r²SCAN": 1.34, "PBEsol": 1.44, "LDA": 1.5}], "agreement": {"margin": 0.05, "all methods": {"on_each_member's_sign": {"agree": 7, "disagree": 0}, "on_each_pair's_order": {"agree": 19, "disagree": 0, "too_close_to_tell": 2}}, "r²SCAN against r²SCAN+rVV10": {"on_each_member's_sign": {"agree": 7, "disagree": 0}, "on_each_pair's_order": {"agree": 21, "disagree": 0}, "mean_difference": -0.157, "mean_absolute_difference_as_percent_of_the_mean_size": 9.8, "mean_absolute_difference_in_changes_between_members_as_percent_of_their_mean_size": 6.3}, "PBEsol against r²SCAN+rVV10": {"on_each_member's_sign": {"agree": 7, "disagree": 0}, "on_each_pair's_order": {"agree": 20, "disagree": 0, "too_close_to_tell": 1}, "mean_difference": 0.0257, "mean_absolute_difference_as_percent_of_the_mean_size": 3.9, "mean_absolute_difference_in_changes_between_members_as_percent_of_their_mean_size": 19.2}, "LDA against r²SCAN+rVV10": {"on_each_member's_sign": {"agree": 7, "disagree": 0}, "on_each_pair's_order": {"agree": 19, "disagree": 0, "too_close_to_tell": 2}, "mean_difference": 0.1, "mean_absolute_difference_as_percent_of_the_mean_size": 6.4, "mean_absolute_difference_in_changes_between_members_as_percent_of_their_mean_size": 24.5}}}, {"quantity": "the wurtzite phase's thickness coupling kt², in %", "methods_and_checks": ["DFT, for one domain at 0 K, from structures that the learned potential PET-MAD proposed. Each functional has its own relaxations. This quantity wasn't checked against measurements in GaN."], "members": [{"member": "Sc", "r²SCAN+rVV10": 1.1, "r²SCAN": 0.9, "PBEsol": 1.0, "LDA": 1.2}, {"member": "B", "r²SCAN+rVV10": 0.1, "r²SCAN": 0.0, "PBEsol": 0.2, "LDA": 0.4}, {"member": "Y", "r²SCAN+rVV10": 1.7, "r²SCAN": 1.4, "PBEsol": 1.5, "LDA": 1.7}, {"member": "Gd", "r²SCAN+rVV10": 1.3, "r²SCAN": 1.1, "PBEsol": 1.2, "LDA": 1.4}, {"member": "La", "r²SCAN+rVV10": 1.1, "r²SCAN": 0.9, "PBEsol": 1.1, "LDA": 1.3}, {"member": "Lu", "r²SCAN+rVV10": 1.2, "r²SCAN": 1.0, "PBEsol": 1.0, "LDA": 1.2}, {"member": "In", "r²SCAN+rVV10": 1.0, "r²SCAN": 0.8, "PBEsol": 0.8, "LDA": 1.0}], "agreement": {"margin": 0.15, "all methods": {"on_each_member's_sign": {"agree": 6, "disagree": 0, "too_close_to_tell": 1}, "on_each_pair's_order": {"agree": 14, "disagree": 0, "too_close_to_tell": 7}}, "r²SCAN against r²SCAN+rVV10": {"on_each_member's_sign": {"agree": 6, "disagree": 0, "too_close_to_tell": 1}, "on_each_pair's_order": {"agree": 15, "disagree": 0, "too_close_to_tell": 6}, "mean_difference": -0.2, "mean_absolute_difference_as_percent_of_the_mean_size": 18.7, "mean_absolute_difference_in_changes_between_members_as_percent_of_their_mean_size": 10.9}, "PBEsol against r²SCAN+rVV10": {"on_each_member's_sign": {"agree": 6, "disagree": 0, "too_close_to_tell": 1}, "on_each_pair's_order": {"agree": 14, "disagree": 0, "too_close_to_tell": 7}, "mean_difference": -0.1, "mean_absolute_difference_as_percent_of_the_mean_size": 12.0, "mean_absolute_difference_in_changes_between_members_as_percent_of_their_mean_size": 25.5}, "LDA against r²SCAN+rVV10": {"on_each_member's_sign": {"agree": 6, "disagree": 0, "too_close_to_tell": 1}, "on_each_pair's_order": {"agree": 14, "disagree": 0, "too_close_to_tell": 7}, "mean_difference": 0.1, "mean_absolute_difference_as_percent_of_the_mean_size": 9.3, "mean_absolute_difference_in_changes_between_members_as_percent_of_their_mean_size": 25.5}}}, {"quantity": "the wurtzite phase's C33, in GPa", "methods_and_checks": ["DFT, for one domain at 0 K, from structures that the learned potential PET-MAD proposed. Each functional has its own relaxations. Against measurements, the stiffness of stress-free cells in r²SCAN+rVV10 had errors of −2 to +5% (5 values) in GaN."], "members": [{"member": "Sc", "r²SCAN+rVV10": 400.0, "r²SCAN": 395.0, "PBEsol": 378.0, "LDA": 404.0}, {"member": "B", "r²SCAN+rVV10": 451.0, "r²SCAN": 441.0, "PBEsol": 434.0, "LDA": 466.0}, {"member": "Y", "r²SCAN+rVV10": 370.0, "r²SCAN": 366.0, "PBEsol": 350.0, "LDA": 374.0}, {"member": "Gd", "r²SCAN+rVV10": 371.0, "r²SCAN": 367.0, "PBEsol": 351.0, "LDA": 375.0}, {"member": "La", "r²SCAN+rVV10": 365.0, "r²SCAN": 360.0, "PBEsol": 343.0, "LDA": 367.0}, {"member": "Lu", "r²SCAN+rVV10": 385.0, "r²SCAN": 381.0, "PBEsol": 365.0, "LDA": 390.0}, {"member": "In", "r²SCAN+rVV10": 426.0, "r²SCAN": 420.0, "PBEsol": 403.0, "LDA": 432.0}], "agreement": {"margin": 1.5, "all methods": {"on_each_member's_sign": {"agree": 7, "disagree": 0}, "on_each_pair's_order": {"agree": 20, "disagree": 0, "too_close_to_tell": 1}}, "r²SCAN against r²SCAN+rVV10": {"on_each_member's_sign": {"agree": 7, "disagree": 0}, "on_each_pair's_order": {"agree": 20, "disagree": 0, "too_close_to_tell": 1}, "mean_difference": -5.43, "mean_absolute_difference_as_percent_of_the_mean_size": 1.4, "mean_absolute_difference_in_changes_between_members_as_percent_of_their_mean_size": 5.8}, "PBEsol against r²SCAN+rVV10": {"on_each_member's_sign": {"agree": 7, "disagree": 0}, "on_each_pair's_order": {"agree": 20, "disagree": 0, "too_close_to_tell": 1}, "mean_difference": -20.6, "mean_absolute_difference_as_percent_of_the_mean_size": 5.2, "mean_absolute_difference_in_changes_between_members_as_percent_of_their_mean_size": 6.0}, "LDA against r²SCAN+rVV10": {"on_each_member's_sign": {"agree": 7, "disagree": 0}, "on_each_pair's_order": {"agree": 20, "disagree": 0, "too_close_to_tell": 1}, "mean_difference": 5.71, "mean_absolute_difference_as_percent_of_the_mean_size": 1.4, "mean_absolute_difference_in_changes_between_members_as_percent_of_their_mean_size": 11.0}}}]}